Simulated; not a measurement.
{"formula": "AgSnAsTe3", "space_group": "P2_1/m", "property": "effective masses", "method": {"name": "r²SCAN+rVV10 without spin–orbit coupling or phonons, as the bare bands' conductivity masses, averaged over each edge's carriers at 300 K", "program": "The DFT code and BoltzTraP2 26.3.1", "known_error": "Our tests don't cover masses that fail their checks, or that are from a gap under 0.1 eV."}, "notes": ["The remaining notes are on the crystal's structure and ground state.", "r²SCAN+rVV10 puts Cu's and Ag's filled d levels too high, so such a compound's gap is typically 0.6 to 1.1 eV too narrow, and can close."], "caution": "Some of these results are doubtful; see the notes after them.", "structure": {"cell": {"a": 8.567, "b": 4.177, "c": 9.691, "beta": 102.17}, "sites": [["Ag", "2e", 0.07, 0.25, 0.0906], ["Sn", "2e", 0.2111, 0.25, 0.7796], ["As", "2e", 0.6828, 0.25, 0.6139], ["Te", "2e", 0.1002, 0.25, 0.3812], ["Te", "2e", 0.5656, 0.25, 0.338], ["Te", "2e", 0.7236, 0.25, 0.9823]], "relaxed_in": "r²SCAN+rVV10", "starting_structure": "a calculated one from the Alexandria database"}, "values": {"electron_mass_mₑ": null, "hole_mass_mₑ": null}, "ground_state": {"method": "r²SCAN+rVV10", "program": "dft", "energy_above_hull_meV_per_atom": 70, "magnetic_order": "none"}, "notes_on_the_results": {"notes": ["Carrier masses, by BoltzTraP2 on the DFT code's bands in r²SCAN+rVV10 without spin–orbit coupling, whose gap is 0.43 eV. They are averaged over the carriers in all of a band edge's valleys at 300 K, with one relaxation time. Below, k is in the reciprocal axes of the conventional cell. The figures in these notes are only a guide, and aren't given as values.", "Electrons, whose edge lies at a point near k = (0.23, 0.38, 0.35): 0.17 mₑ at 19° from [10−1], 0.32 along b and 0.45 at 12° from [101], with a harmonic mean of 0.27. Their band comes within 0.02 eV of that edge at a point near k = (0, 0.44, 0.17). Their density-of-states mass, with all bands and valleys, is 0.92 mₑ. At the edge's own wavevector, the next band lies 1.01 eV higher. Among the states within 0.1 eV of the edge, that vertical distance falls to zero.", "Holes, whose edge lies at a point near k = (0.16, 0.05, −0.23): 0.16 mₑ along b, 0.52 at 18° from [10−1] and 0.92 at 11° from [101], with a harmonic mean of 0.33. Their density-of-states mass, with all bands and valleys, is 1.15 mₑ. At the edge's own wavevector, the next band lies 0.41 eV lower. Among the states within 0.1 eV of the edge, that vertical distance falls to about 0.11 eV.", "The interpolation failed our checks on a uniform k-mesh of 150 points, so these masses are from one of 400, with any finer points near the band edges.", "These masses aren't settled, since they fail our usual checks: an interpolated band edge lies 37 meV from the calculated one."]}, "run_times": {"this_property": ["r²SCAN+rVV10 single point with band energies, 17 runs (12 atoms, 72 k-points): from 12 s (bands at 48 k-points) to 76 s (bands at 1,043 k-points) on 16 vCPUs (AMD EPYC), summing to 11 min.", "r²SCAN+rVV10 single point with band energies, 2 runs (12 atoms, 72 k-points, bands at 2 k-points): 19 s each on 4 vCPUs (AMD EPYC).", "BoltzTraP2, band interpolation and Boltzmann transport (12 atoms, 5 bands, 785 irreducible k-points): 24 s on 4 vCPUs (AMD EPYC).", "BoltzTraP2, band interpolation and Boltzmann transport (12 atoms, 5 bands, 2,339 irreducible k-points): 2.2 min on 32 vCPUs (AMD EPYC).", "Together these used 4.3 vCPU-hours."]}}